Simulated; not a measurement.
{"formula": "TaNb12Bi3", "space_group": "Pmmm", "property": "optical response and colour of a metal", "method": {"name": "r²SCAN", "program": "dft", "known_error": "In our tests on 21 metals, its reflectance near 633 nm missed the measured one by 4 percentage points in the median, but by 19 to 28 in copper, TiN and AuAl₂, and in an earlier test by 38 in VN."}, "notes": ["The spectrum is that of independent particles, without local fields or spin–orbit coupling. The free electrons' damping isn't calculated, but taken as 0.1 eV. The transitions between bands are smeared by 0.1 eV, and their lifetimes, which would smooth peaks and dips, are left out.", "A reflectance is a flat surface's at normal incidence, and the colour is that of its mirror reflection in daylight. They and ε are means over polarisations. The film is free-standing and has that mean ε, and the sunlight is AM1.5G. The sphere is far smaller than the wavelength, and a value for a range is a mean over photon energy.", "The lowest plasmon is taken as the first energy at which ε₁ rises through zero with an ε₂ under 2, or under 5 if that zero is sharp. The strongest peak of energy loss can lie far higher. Over 8 eV ε₁ often grazes zero, so the plasmon can be many eV wide, and another zero could have counted. Its energy hasn't been tested against measurement."], "structure": {"cell": {"a": 5.339, "b": 5.343, "c": 10.671}, "sites": [["Ta", "1a", 0, 0, 0], ["Nb", "2k", 0.2408, 0.5, 0], ["Nb", "2l", 0.2513, 0.5, 0.5], ["Nb", "2s", 0.5, 0, 0.1189], ["Nb", "2s", 0.5, 0, 0.3739], ["Nb", "4u", 0, 0.2433, 0.2444], ["Bi", "1c", 0, 0, 0.5], ["Bi", "2t", 0.5, 0.5, 0.2488]], "relaxed_in": "r²SCAN", "starting_structure": "a guess, made by putting other elements into another crystal's structure, and relaxing or resizing it with learned potentials"}, "values": {"unscreened_plasma_energy_of_free_electrons_eV": 2.0, "least_unscreened_plasma_energy_over_polarisations_eV": 1.83, "polarisation_of_plasmon_and_onset": "along b", "lowest_plasmon_eV": 20.08, "interband_onset_eV": null, "reflectance_percent": {"450 nm": 57, "550 nm": 57, "633 nm": 59, "650 nm": 59}, "permittivity_at_633_nm": {"ε1": 0.32, "ε2": 29}, "interband_ε2": {"0.5 eV": 102, "0.75 eV": 76, "1 eV": 53, "1.25 eV": 45, "1.5 eV": 40, "2 eV": 28, "3 eV": 20, "5 eV": 11}, "colour_CIELAB": {"L*": 81, "a*": 1, "b*": 1, "C*": 2}, "sunlight_absorbed_by_an_opaque_piece_percent": 38, "daylight_through_a_10_nm_film_percent": 16, "width_of_hyperbolic_range_eV": 0.0, "absorption_of_a_small_sphere_in_water_um2_per_um3": {"400 to 700 nm": 11, "700 to 1350 nm": 3.5}, "mean_interband_ε2_from_800_to_2500_nm": 60}, "ground_state": {"method": "r²SCAN", "program": "dft", "energy_above_hull_meV_per_atom": 0, "magnetic_order": "none"}, "notes_on_the_results": {"notes": ["The free electrons' plasma energy is 2.00 eV (2.1 along a, 2.1 along b and 1.8 along c). The plasmon is given for light polarised along b, where the crystal conducts best. That polarisation's ε₁ first rises through zero at 0.41 eV, but with an ε₂ of 117 that is too damped to count as a plasmon. The lowest zero that is sharp, or has little loss, is the plasmon at 20.08 eV.", "For light polarised along b, the ε₂ of the transitions between bands is already over 1 at 0.3 eV, the lowest energy that is looked at, so no onset is given. A clear window, in which it stays under 1 just above the plasmon, is looked for only where the plasmon lies under 5 eV.", "At 633 nm, by axis, ε is −1.4 + 27i along a, 0.05 + 27i along b and 2.3 + 31i along c.", "The absorption of a small sphere of it in water has no strong, clear peak between 0.5 and 5 eV, but rises to 49 μm² per μm³ by 5 eV. The sphere's plasmon needs ε₁ near −3.5 and a small ε₂.", "From 1.33 eV to 2.58 eV, ε₁ is negative for one polarisation and positive for another, and that is the widest of several such stretches. But to count as hyperbolic it has to be larger in size than ε₂ in both, and no such range is 0.05 eV wide. Within that stretch it comes nearest at 1.75 eV, where ε is −4.5 + 30i along a, −3.4 + 30i along b and 4.6 + 31i along c."]}, "run_times": {"this_property": ["r²SCAN single point with independent-particle optics (16 atoms, 196 k-points, 98-point k-mesh for the optics, 261 bands, k·p interpolation between the k-points): 5.6 min on 4 vCPUs (AMD EPYC)."]}}